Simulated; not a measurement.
{"formula": "YAuZnIn", "space_group": "F-43m", "property": "Bader charges", "method": {"name": "r²SCAN, with Bader's analysis of the density", "program": "our DFT code", "known_error": "In our tests on over 100 crystals, our DFT code's and VASP's mean charges of an element differed by 0.01 e in the median, and by about 0.3 e at most, in perchlorates, where our DFT code's match a calculation with all the electrons."}, "notes": ["A Bader charge is not an oxidation state: in a salt it's usually smaller, and in an alloy it also counts how the atoms share the space.", "Our own script averages the atoms' charges, and gives any maximum of the density on a bond between two like atoms of a non-metal or metalloid to those atoms.", "Electrons between the atoms, as in an electride, count as an atom's unless the density has a maximum there.", "The values leave out spin–orbit coupling."], "structure": {"cell": {"a": 6.882}, "sites": [["Y", "4a", 0, 0, 0], ["Au", "4c", 0.25, 0.25, 0.25], ["Zn", "4d", 0.75, 0.75, 0.75], ["In", "4b", 0.5, 0.5, 0.5]], "relaxed_in": "r²SCAN", "starting_structure": "a calculated one from the Alexandria database"}, "values": {"mean_charges_e": {"Y": 1.65, "Au": -1.35, "Zn": -0.41, "In": 0.11}, "mean_basin_volumes_Å3": {"Y": 15.2, "Au": 26.1, "Zn": 19.0, "In": 21.1}}, "ground_state": {"method": "r²SCAN", "program": "our DFT code", "energy_above_hull_meV_per_atom": 95, "magnetic_order": "none"}, "run_times": {"this_property": ["Our DFT code, r²SCAN single point with Bader charges (4 atoms, 14×14×14 k-mesh): 13 s on 4 vCPUs (AMD EPYC)."]}}